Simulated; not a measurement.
{"formula": "ThUO4", "space_group": "R-3m", "property": "relaxed structure and formation energy", "method": {"name": "r²SCAN+U (U = 1 eV on uranium)", "program": "dft", "known_error": "On oxides and halides of Ce and uranium in our tests, it missed measured formation enthalpies by 0.04 eV per atom on average."}, "notes": ["A learned potential took the relaxation's first steps, and DFT finished it. No distortion of lower symmetry was looked for, except any that an order of spins or orbitals brings, so the crystal may be unstable against one.", "The values with spin–orbit coupling rest on a further run, with no atom moved and the spins started along c. All the others leave it out.", "The hull is built from a list of measured and predicted phases of these elements, in the same method. Most of those were relaxed by a learned potential and then loosely by DFT, which in a few left the potential's cell as it was.", "The energies of the metals with a U, and of O₂, F₂ and Cl₂, each have a shift that is fitted to measured formation enthalpies.", "A label such as O1 counts that element's sites, in the structure's order.", "The formation energy is relative to fcc Th, uranium's fitted energy and O₂'s fitted energy.", "The moments on uranium are the spins alone, without the orbital moment, which opposes the spin and is usually as large or larger. The real moments on uranium, and their order, may be quite different, or they may vanish.", "Thorium and uranium have no stable isotopes, so this crystal is radioactive.", "The formation energy isn't corrected for spin–orbit coupling.", "In our tests on UO₂, CeO₂ and CeF₃, the gap in r²SCAN+U was about 1 to 3 eV too narrow (against the measured gaps in Chen and Kaltsoyannis, J. Phys. Chem. C 126, 11426, 2022; Lukens et al., Chemical Science, 2023; and Itoh et al., Journal of Luminescence, 2009).", "With spin–orbit coupling a gap in r²SCAN+U is usually too narrow, so it needn't be nearer the real one than the gap without.", "r²SCAN+U can choose the wrong magnetic order, or give one to a crystal that really has none."], "caution": "Some of these results are doubtful; see the notes after them.", "values": {"formation_energy_eV_per_atom": -3.979, "energy_above_hull_meV_per_atom": 15, "band_gap_eV": 1.28, "gap_is_direct": false, "least_direct_gap_eV": 1.33, "density_g_per_cm3": 10.41, "volume_Å3_per_atom": 14.19, "magnetic_order": "ferromagnetic", "kind_of_order_is_decided_in_this_method": false, "net_moment_μB_per_formula_unit": 2.0, "band_gap_with_spin_orbit_eV": 1.15, "dimensions_of_bonding": 3, "is_polar": false, "nearest_neighbours_Å": {"U–O": 2.39, "Th–O": 2.4}, "neighbours": {"Th": "8 O (6 at 2.40 and 2 at 2.44 Å) [ThO₈ cube]", "U": "8 O at 2.39 Å [UO₈ cube]", "O1": "3 U at 2.39 Å and 1 Th at 2.44 Å", "O2": "1 U at 2.39 Å and 3 Th at 2.40 Å"}, "shortest_distances_of_other_pairs_Å": {"Th–Th": 3.91, "U–U": 3.91, "Th–U": 3.93}, "lowest_mixture_of_other_formulas": [{"formula": "ThO2", "space_group": "Fm-3m", "share_of_atoms": 0.5, "formation_energy_eV_per_atom": -4.293, "structure_is_from": "the Materials Project"}, {"formula": "UO2", "space_group": "Cmce", "share_of_atoms": 0.5, "formation_energy_eV_per_atom": -3.696, "structure_is_from": "our own calculations"}], "energy_above_that_mixture_meV_per_atom": 15}, "structure": {"cell": {"a": 3.909, "c": 19.307}, "sites": [["Th", "3a", 0, 0, 0], ["U", "3b", 0, 0, 0.5], ["O", "6c", 0, 0, 0.1263], ["O", "6c", 0, 0, 0.3761]], "relaxed_in": "r²SCAN+U (U = 1 eV on uranium)", "before_relaxation": {"source": "a calculated one from the Alexandria database", "space_group": "R-3m", "cell": {"a": 3.902, "c": 19.245}, "sites": [["Th", "3a", 0, 0, 0], ["U", "3b", 0, 0, 0.5], ["O", "6c", 0, 0, 0.1273], ["O", "6c", 0, 0, 0.3767]]}}, "notes_on_the_results": {"notes": ["Through its 8 O, Th shares edges with 6 Th and 6 U. Through its 8 O, U shares edges with 6 Th and 6 U.", "Another structure of this formula, one from the Materials Project in space group P4/mmm, lies 3 meV per atom above the crystal, which counts as a tie, and has nearly the same volume.", "The magnetic order is undecided, since the lowest states are too close to rank with confidence.", "An order of the f orbitals strains the crystal by up to 1.2% and shifts atoms by up to 0.02 Å, which is averaged out in the structure that is given. Before that averaging, U has 8 O (4 at 2.36, 2 at 2.39 and 2 at 2.44 Å).", "Occupations of the f shells' natural orbitals, out of 1 for each spin, with U = 1 eV on uranium: U, majority 0.99, 0.98, 0.15, 0.07, 0.06, 0.05 × 2 and minority 0.12, 0.05 × 3, 0.04, 0.03 × 2. These 5f orbitals are found without spin–orbit coupling, which would mix them, so the real states are combinations of them.", "The electrons with a U may settle in several states, and this is the lowest that a search found in this cell. The orbitals with a U have less symmetry than the starting structure, and the atoms were free to follow. An order of f orbitals can distort a crystal far more here than it really does.", "The band gap is indirect, from a point near k = (0.2, 0.2, 1.5) to a point near k = (0.28, 0.28, 0). Both edges of the gap belong to the majority spin. The least direct gap within one spin lies at the zone-boundary point k = (0.5, 0, 0.5). Here k is in the reciprocal axes of the conventional cell."]}, "run_times": {"relaxation_and_ground_state": ["The learned potential PET-OMat, first guess at the structure, which DFT may not use (6 atoms): 7 s on 4 vCPUs (Intel Xeon).", "r²SCAN+U single point, 24 runs: from 9 s (6 atoms, 64 k-points, light settings) to 1.8 min (6 atoms, 108 k-points, spin-polarised) on 4 vCPUs, summing to 15 min.", "r²SCAN+U single point (24 atoms, 32 k-points, spin-polarised, light settings): 59 s on 16 vCPUs (Intel Xeon).", "r²SCAN+U search for the lowest filling of the orbitals, 3 runs (6 atoms, spin-polarised, light settings): from 17 s to 65 s (both of those: 30 k-points) on 4 vCPUs (Intel Xeon), summing to 2.1 min.", "r²SCAN+U relaxation, 3 runs (6 atoms, spin-polarised): from 2.1 min (96 k-points, 6 steps) to 5.4 min (108 k-points, 11 steps) on 4 vCPUs (Intel Xeon), summing to 10 min.", "r²SCAN+U relaxation, 4 runs (spin-polarised, 2 steps): from 61 s (6 atoms, 500 k-points) to 1.8 min (24 atoms, 120 k-points) on 16 vCPUs (Intel Xeon), summing to 5.2 min.", "r²SCAN+U single point with band energies, 2 runs (6 atoms, 480 k-points, spin-polarised): 10 s (bands at 78 k-points) and 27 s (bands at 186 k-points) on 16 vCPUs.", "r²SCAN+U single point with band energies (6 atoms, 64 k-points, bands at 21 k-points, spin-polarised): 21 s on 4 vCPUs (Intel Xeon).", "r²SCAN+U+SOC single point with band energies (6 atoms, 64 k-points, bands at 21 k-points): 1.9 min on 4 vCPUs (Intel Xeon).", "r²SCAN+U+SOC single point with band energies (6 atoms, 64 k-points, with a search for the band edges over many further k-points): 1.7 min on 16 vCPUs (Intel Xeon).", "Together these used 4.3 vCPU-hours."]}}